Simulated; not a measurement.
{"formula": "KPdHfF7", "space_group": "Pnna", "property": "magnetic ground state among collinear orders", "method": {"name": "r²SCAN", "program": "dft", "known_error": "On insulators without a U in our tests, it told rightly whether a magnet has a net moment or is an antiferromagnet in 124 of 135, missed measured ordered moments by 0.4 μB on average, and gave an order to 9 of 22 that really have none. Its competing phases and elements may have used any of our builds. Put on one zero, their energies agreed within 0.13 meV per atom in nine of ten, but about one magnetic run in fifty ended in another state."}, "notes": ["The moments are spins alone, and a site's is that within a sphere whose radius is about 0.4 of its atom's shortest bond.", "A label such as F2 counts that element's sites, in the structure's order.", "The values with spin–orbit coupling rest on a further run, with no atom moved and the spins started along c. All the others leave it out."], "caution": "Some of these results are doubtful; see the notes after them.", "structure": {"cell": {"a": 11.438, "b": 7.937, "c": 6.317}, "sites": [["K", "4c", 0.25, 0, 0.2277], ["Pd", "4d", 0.598, 0.25, 0.25], ["Hf", "4d", 0.9064, 0.25, 0.25], ["F", "4d", 0.0806, 0.25, 0.25], ["F", "8e", 0.0472, 0.6731, 0.0523], ["F", "8e", 0.1063, 0.5121, 0.639], ["F", "8e", 0.2455, 0.7035, 0.9343]], "relaxed_in": "r²SCAN", "starting_structure": "a calculated one from the Materials Project"}, "values": {"magnetic_order": "antiferromagnetic", "kind_of_order_is_decided_in_this_method": true, "net_moment_μB_per_formula_unit": 0.0, "site_moments_μB": {"Pd": [1.44, -1.44], "F2": [0.06, -0.06], "F3": [0.05, -0.05], "F4": [0.07, -0.07]}, "with_spin_orbit": {"sizes_of_spin_moments_μB": {"Pd": 1.43}}, "without_it_on_the_same_k_points": {"sizes_of_spin_moments_μB": {"Pd": 1.44}}, "list_of_orders": [{"order": "the ground state's order (spins opposed in half of the Pd–Pd pairs at 5.28 Å, half at 5.55 Å, none at 6.32 Å and all at 6.53 Å)", "energy_meV_per_magnetic_atom": -7.1}, {"order": "spins opposed in none of the Pd–Pd pairs at 5.28 Å, all at 5.55 Å, none at 6.32 Å and all at 6.53 Å", "energy_meV_per_magnetic_atom": -6.0}, {"order": "spins opposed in all of the Pd–Pd pairs at 5.28 Å, none at 5.55 Å, none at 6.32 Å and all at 6.53 Å", "energy_meV_per_magnetic_atom": -5.9}, {"order": "spins opposed in half of the Pd–Pd pairs at 5.28 Å, half at 5.55 Å, all at 6.32 Å and half at 6.53 Å", "energy_meV_per_magnetic_atom": -4.7}, {"order": "parallel spins", "energy_meV_per_magnetic_atom": 0}]}, "ground_state": {"method": "r²SCAN", "program": "dft", "energy_above_hull_meV_per_atom": 16}, "notes_on_the_results": {"notes": ["By their coarse meshes of k-points, the list's energies can be several meV off.", "Spins are opposed in half of the Pd–Pd pairs at 5.28 Å and in half at 5.55 Å. The spins form (012) layers 1.5 Å apart, two up and two down.", "This is the lowest state found from 12 collinear starts. The list's distances and energies, per Pd, are from rougher runs with fewer k-points, on the structure relaxed from parallel spins. With the full k-points, and relaxed only where that promised a gain, this state lies 7.1 meV per Pd below parallel spins. Relaxing this order promised next to no gain, so its structure is the one to which the parallel start relaxed. The list leaves out further states, from −4.2 up.", "Without a U, the gap in r²SCAN of a compound with moments on an open d shell can be several times too narrow."]}}